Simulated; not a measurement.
{"guest": "Sn", "face": "IrSi(011)", "about": "Sn in place of Si, from the face inwards. That bears on whether it gathers at the face of a growing film of IrSi, or is buried in it. The face was cut from the crystal with a = 5.56, b = 3.29, c = 6.27 Å, with Si outermost.", "method": "Plane-wave PAW DFT in VASP 6.6.1, with its usual datasets at 450 eV. rev-vdW-DF2 made the structures, from the proposals of the learned potential PET-MAD. RPBE, BEEF-vdW and r²SCAN+rVV10 are single points on those, with all lengths scaled to each one's own lattice. The face is an ideal one, in a small cell with no other defect, and energies are electronic unless they say otherwise. The slab is Ir32Si32, 10.3 Å thick with its lowest 20 atoms held, in a cell of 0.79 nm² by 24.1 Å. Its k-mesh is 3×3 for structures and 4×4 shifted for energies, which are extrapolated from a Gaussian smearing of 0.2 eV, and have a dipole correction. The slab's runs have no spin, and each state was tested for a magnet from one start in rev-vdW-DF2. Against rev-vdW-DF2's, lengths are +0.6% in RPBE, +0.3% in BEEF-vdW, -0.5% in r²SCAN+rVV10. The guest is counted from solid α-Sn, and the atom that it replaces from solid Si, which needn't be in equilibrium with this compound.", "search": "One Si atom was replaced in each of 4 of its planes. At each site, PET-MAD relaxed 32 starts up to 1.5 Å off the site, and DFT the lowest one or two that stayed within 2.4 Å of it and left the other atoms on theirs. Any structure in which whole planes of the film had slid was set aside, even if lower, since these values are for the unfaulted film. The guest may be lower between the atoms, on top of the face, or where a neighbour has filled the site, none of which is sought here, and nor is any barrier.", "known_errors": ["Our check against measurements, mostly quoted ones, had only lone atoms in pure metals, with no halogen and only two on a lattice site. It added the interstitials' zero-point energies. For the deepest H's energy against the enthalpy of solution in the bulk, in 14 cases (H), rev-vdW-DF2 was off by a mean 0.11 eV (24% of their mean size), and by 21% in the changes between them, which met our mark. The first figure is 42% in RPBE, 52% in BEEF-vdW and 23% in r²SCAN+rVV10. For the face's state against the deepest, beside the enthalpy of segregation, in 15 cases (C, S, Si and H), rev-vdW-DF2 was off by a mean 0.29 eV (23% of their mean size), and by 56% in the changes between them, which missed our mark. The first figure is 25% in RPBE, 25% in BEEF-vdW and 30% in r²SCAN+rVV10. Those on a lattice site were off by 0.70 eV (50%) and 0.75 eV (79%), against measurements that we had marked beforehand as weak.", "In random samples, the differences between a case's states and tops moved by a mean 0.01 eV (1% of their mean size) and at most 0.10 eV, in 174 cases, with two more k-points each way in rev-vdW-DF2. Lone atoms' formation energies then moved by a mean 0.01 eV (1% of their mean size) and at most 0.14 eV, in 171 cases. The Bader charges' grid wasn't tested.", "Our DFT code, a second code with its own datasets, differed on the energies between states and tops by a mean 0.02 eV (1% of their mean size) and at most 0.14 eV, in 122 cases, and in r²SCAN+rVV10 by a mean 0.02 eV (1% of their mean size) and at most 0.15 eV, in 122 cases. It didn't repeat the formation energies.", "On lattice sites, a larger slab moved those differences in rev-vdW-DF2 by a mean 0.11 eV (13% of their mean size) and at most 0.53 eV, in 18 cases, and the formation energies by a mean 0.09 eV (5% of their mean size) and at most 0.59 eV, in 20 cases.", "Between the atoms, a larger slab moved those differences in rev-vdW-DF2 by a mean 0.08 eV (4% of their mean size) and at most 0.37 eV, in 9 cases, and the formation energies by a mean 0.05 eV (4% of their mean size) and at most 0.20 eV, in 9 cases.", "With three times the starts, on the same potential, 1 of 119 states and 1 of 15 tops were new or over 0.05 eV lower."], "sites": [{"site_under_the_outermost_atoms_Å": 0.0, "the_guest_lies": "in the site", "formation_energy_eV": {"rev-vdW-DF2": 0.22, "RPBE": 0.37, "BEEF-vdW": 0.2, "r²SCAN+rVV10": 0.31, "range": "0.17 eV, 62% of their mean size", "signs": "agree"}, "energy_over_that_at_4.5_Å_eV": {"rev-vdW-DF2": -1.26, "RPBE": -1.24, "BEEF-vdW": -1.48, "r²SCAN+rVV10": -1.3, "range": "0.24 eV, 18% of their mean size", "signs": "agree"}, "in_rev-vdW-DF2": {"move_off_the_site_Å": 0.69, "height_over_the_clean_face's_outermost_atoms_Å": 0.68, "nearest_neighbours_Å": {"Ir": [2.72, 2.76, 2.8, 2.8], "Si": [2.93]}, "bader_charge_e": 0.6, "largest_move_of_a_film_atom_Å": 0.23, "it_and_its_neighbours_Å": "Sn 0.00 0.00 0.68; Ir -2.32 0.46 -0.67; Ir 2.34 0.51 -0.70; Ir -0.15 2.30 -0.92; Ir 1.07 -2.02 -0.96; Si -1.26 -1.54 -1.48"}}, {"site_under_the_outermost_atoms_Å": 1.5, "the_guest_lies": "in the site", "formation_energy_eV": {"rev-vdW-DF2": 1.64, "RPBE": 1.78, "BEEF-vdW": 1.79, "r²SCAN+rVV10": 1.77, "range": "0.15 eV, 9% of their mean size", "signs": "agree"}, "energy_over_that_at_4.5_Å_eV": {"rev-vdW-DF2": 0.17, "RPBE": 0.17, "BEEF-vdW": 0.11, "r²SCAN+rVV10": 0.16, "range": "0.06 eV, 39% of their mean size", "signs": "agree"}, "in_rev-vdW-DF2": {"move_off_the_site_Å": 0.28, "height_over_the_clean_face's_outermost_atoms_Å": -1.58, "nearest_neighbours_Å": {"Ir": [2.6, 2.61, 2.61, 2.61, 2.64, 2.68], "Si": [2.75, 2.99]}, "bader_charge_e": 0.83, "largest_move_of_a_film_atom_Å": 0.42, "it_and_its_neighbours_Å": "Sn 0.00 0.00 -1.58; Ir 0.88 -2.20 -0.51; Ir -0.16 2.43 -0.63; Ir 2.26 0.42 -0.34; Ir -0.59 -0.98 -3.93; Ir -2.35 0.50 -0.49; Ir 0.77 1.58 -3.60; Si -1.38 -1.63 0.14; Si -2.74 -0.55 -2.63"}}, {"site_under_the_outermost_atoms_Å": 2.7, "the_guest_lies": "in the site", "formation_energy_eV": {"rev-vdW-DF2": 1.43, "RPBE": 1.55, "BEEF-vdW": 1.55, "r²SCAN+rVV10": 1.52, "range": "0.12 eV, 8% of their mean size", "signs": "agree"}, "energy_over_that_at_4.5_Å_eV": {"rev-vdW-DF2": -0.04, "RPBE": -0.06, "BEEF-vdW": -0.12, "r²SCAN+rVV10": -0.08, "range": "0.08 eV, of values near zero", "signs": "agree"}, "in_rev-vdW-DF2": {"move_off_the_site_Å": 0.21, "height_over_the_clean_face's_outermost_atoms_Å": -2.46, "nearest_neighbours_Å": {"Ir": [2.58, 2.61, 2.63, 2.67, 2.67, 2.68], "Si": [2.92, 2.99]}, "bader_charge_e": 0.95, "largest_move_of_a_film_atom_Å": 0.46, "it_and_its_neighbours_Å": "Sn 0.00 0.00 -2.46; Ir 0.56 1.08 -0.18; Ir -0.93 2.17 -3.59; Ir 0.25 -2.42 -3.46; Ir -0.79 -1.51 -0.41; Ir 2.37 -0.47 -3.61; Ir -2.28 -0.42 -3.81; Si 1.37 1.62 -4.48; Si 2.72 0.61 -1.40"}}, {"site_under_the_outermost_atoms_Å": 4.5, "the_guest_lies": "in the site", "formation_energy_eV": {"rev-vdW-DF2": 1.47, "RPBE": 1.61, "BEEF-vdW": 1.67, "r²SCAN+rVV10": 1.61, "range": "0.20 eV, 13% of their mean size", "signs": "agree"}, "in_rev-vdW-DF2": {"move_off_the_site_Å": 0.4, "height_over_the_clean_face's_outermost_atoms_Å": -4.46, "nearest_neighbours_Å": {"Ir": [2.58, 2.6, 2.64, 2.64, 2.69, 2.69], "Si": [2.89, 2.96]}, "bader_charge_e": 0.86, "largest_move_of_a_film_atom_Å": 0.57, "it_and_its_neighbours_Å": "Sn 0.00 0.00 -4.46; Ir -0.56 -0.94 -6.79; Ir 1.01 -2.15 -3.39; Ir -0.22 2.44 -3.47; Ir -2.33 0.48 -3.31; Ir 2.35 0.44 -3.23; Ir 0.80 1.62 -6.45; Si -1.33 -1.62 -2.48; Si -2.73 -0.51 -5.49"}}], "doubts": ["Some of these results are doubtful; see the notes after them."], "notes_on_the_results": {"doubts": ["The state at 1.5 Å isn't the lowest that was found. A structure with the guest over 2.4 Å from the site lies 0.04 eV lower, in rev-vdW-DF2 on the structures' mesh, and such structures weren't sought for themselves.", "The state at 4.5 Å has a whole plane of the film shifted sideways by 0.3 Å, so its energy may depend on the slab's size."]}, "run_times": ["a search with the learned potential PET-MAD, 5 runs (64 atoms): 55 to 99 s each on 16 vCPUs (AMD EPYC).", "rev-vdW-DF2 single point on a slab in our DFT code, 5 runs (64 atoms): 41 to 59 s each on 16 vCPUs (AMD EPYC).", "r²SCAN+rVV10 single point on a slab in our DFT code, 5 runs (64 atoms): 102 to 167 s each on 16 vCPUs (AMD EPYC)."]}